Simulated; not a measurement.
{"formula": "ZnBeS2", "space_group": "Pna2_1", "property": "surface energy and band edges", "of": {"face": "(1 1 0)", "terminations": ["BeS, with BeS at 0.43 Å beneath it as cut", "S, with Be at 0.12 Å beneath it as cut"]}, "method": {"name": "r²SCAN on a slab, with HSE06 for the band edges that are marked so", "program": "dft", "known_error": "In our tests on ten faces, ionisation energies were on average 0.4 eV off in HSE06 and 0.8 in r²SCAN, and up to 1.1 and 1.7 too low (MgO), and seven faces' affinities 0.3 and 0.4 eV off on average, and up to 0.9 and 1.2; the surface energy is untested."}, "notes": ["The band edges are the crystal's own, and leave out the face's states in the gap, which either side may hold.", "The cut breaks 7.0 Be–S (2.11 to 2.12 Å) and 3.5 Zn–S (2.32 to 2.33 Å) bonds per nm², for the two new faces together.", "The slab's two sides differ, so its energy and stress are their means, and any pair of numbers is in the order of the terminations.", "The slab is bare and stoichiometric. A learned potential (PET-OMat) chose its cut and starting positions, from which r²SCAN relaxed it, with its middle held. A reconstruction may have been missed.", "The remaining notes are on the crystal's structure and ground state.", "The gap in r²SCAN is typically 20 to 30% too narrow, by our tests."], "structure": {"cell": {"a": 6.238, "b": 7.251, "c": 5.95}, "sites": [["Zn", "4a", 0.0877, 0.1239, 0], ["Be", "4a", 0.077, 0.6255, 0.0015], ["S", "4a", 0.0669, 0.6096, 0.6447], ["S", "4a", 0.0988, 0.1404, 0.6093]], "relaxed_in": "r²SCAN", "starting_structure": "a calculated one from the Alexandria database", "slab": {"atoms": 80, "thickness_A": 23.6, "surface_cell": {"a": 5.95, "b": 9.57, "gamma": 90.0}}}, "values": {"mean_surface_energy_J_per_m2": 0.55, "ionisation_energy_eV": [6.58, 6.5], "electron_affinity_eV": [2.55, 2.47], "ionisation_energy_hse06_eV": [7.0, 6.9], "electron_affinity_hse06_eV": [2.33, 2.24], "empty_surface_states_below_conduction_bottom_eV": 0.14, "mean_tensile_surface_stress_averaged_over_directions_N_per_m": 0.2, "outer_atoms_move_out_from_slab_middle_A": [{"Be": -0.5, "S": 0.08}, {"S": 0.09}]}, "ground_state": {"method": "r²SCAN", "program": "dft", "energy_above_hull_meV_per_atom": 14, "magnetic_order": "none"}, "notes_on_the_results": {"notes": ["Another cut of this face gives 0.57 J/m², as the mean of its two sides."]}, "run_times": {"this_property": ["The learned potential PET-OMat, first guess at the structure, which DFT may not use (16 atoms): 8 s on 4 vCPUs (AMD EPYC).", "The learned potential PET-OMat, screening and relaxations of candidate slabs, 3 runs (at most 128 atoms): from 55 s (1 face) to 7.1 min (13 faces) on 16 vCPUs (AMD EPYC), summing to 10 min.", "r²SCAN relaxation in a fixed cell, 8 runs (cell with vacuum): from 14 s (32 atoms, 9 k-points, 4 steps) to 38 s (80 atoms, 6 k-points, 4 steps) on 16 vCPUs (AMD EPYC), summing to 3.1 min.", "r²SCAN single point, 11 runs (cell with vacuum): from 12 s (48 atoms, 6 k-points) to 46 s (80 atoms, 12 k-points) on 16 vCPUs (AMD EPYC), summing to 5.0 min.", "r²SCAN single point, 6 runs: from 15 s (16 atoms, 48 k-points) to 41 s (32 atoms, 12 k-points, cell with vacuum) on 4 vCPUs (AMD EPYC), summing to 2.2 min.", "r²SCAN single point with band energies, 4 runs (cell with vacuum): from 51 s (48 atoms, 12 k-points, bands at 29 k-points) to 2.0 min (80 atoms, 12 k-points, bands at 22 k-points) on 16 vCPUs (AMD EPYC), summing to 5.6 min.", "r²SCAN single point with band energies, 2 runs (16 atoms, bands at 1 k-point): 10 s (24 k-points) and 12 s (36 k-points) on 4 vCPUs (AMD EPYC).", "HSE06 single point with band energies (16 atoms, 24 k-points, bands at 3 k-points): 20 s on 16 vCPUs (AMD EPYC).", "HSE06 single point, 4 runs (6 k-points, cell with vacuum): from 31 s (32 atoms) to 96 s (48 atoms) on 16 vCPUs (AMD EPYC), summing to 4.1 min.", "Together these used 7.7 vCPU-hours.", "These runs were for 4 cuts of its faces together."]}}